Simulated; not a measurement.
{"title": "Co-reactant's ligand exchange, on α-cristobalite SiO₂(101) with 4.9 single silanols per nm²: first Hf(NEtMe)₄ binds at O–H and loses NEtMe as HNEtMe; and in this step H₂Se replaces the grafted group's NEtMe with SeH, releasing HNEtMe", "sort": "co-reactant's ligand exchange", "process": "Steps of this sort occur in a co-reactant's half-cycle of atomic layer deposition. These molecules and this surface are one of many combinations that were calculated for comparison, and need not be a working process.", "equation": "O–Hf(NEtMe)₃* + H₂Se → O–Hf(NEtMe)₂(SeH)* + HNEtMe", "notation": "A star marks what is bound to the surface. The atoms before a grafted atom count the surface's hydrogens that its ligands have taken, and it may be bonded to more. NEtMe is ethylmethylamido.", "surface": "α-cristobalite SiO₂(101) with 4.9 single silanols per nm², carrying the product of O–H* + Hf(NEtMe)₄ → O–Hf(NEtMe)₃* + HNEtMe. Its Hf atom is bonded to one O and one OH of the face's own", "molecules": ["Hf(NEtMe)₄, tetrakis(ethylmethylamido)hafnium (TEMAH)", "H₂Se, hydrogen selenide", "HNEtMe, ethylmethylamine"], "series": [{"series": "on α-cristobalite SiO₂(101) with 4.9 single silanols per nm²: first HfL₄ binds at O–H and loses L as HL; and in this step H₂Se replaces the grafted group's L with SeH, releasing HL", "what_changes": "the ligand L", "here": "NEtMe"}, {"series": "on α-cristobalite SiO₂(101) with 4.9 single silanols per nm²: first Hf(NEtMe)₄ binds at O–H and loses NEtMe as HNEtMe; and in this step HY replaces the grafted group's NEtMe with Y, releasing HNEtMe", "what_changes": "the molecule HY", "here": "H₂Se"}], "method": {"slab": "The slab was cut from the bulk crystal, with two sheets of tetrahedra. Its lowest layers are held at the bulk's places, and their cut bonds are capped with H. Its top was annealed with the learned potential PET-MAD-S 1.6, and r²SCAN+rVV10 then chose among several forms. The cell has r²SCAN+rVV10's own lattice constants. For this record DFT relaxed all but the 40 held atoms of the slab's 148 (HfSi₃₂C₉H₃₉N₃O₆₄), in a periodic cell of 12.86 by 12.86 Å at 99° (1.63 nm²) that is 27.5 Å high.", "dft": "Plane-wave PAW DFT in our DFT code, with a cutoff of 540 eV (around which the plane waves fade out), the Γ point alone, Gaussian smearing of 0.01 eV and a dipole correction. Each gas is one molecule in a box, at the same cutoff. Structures were converged on r²SCAN+rVV10's own forces, to 0.03 eV/Å unless a doubt says otherwise, by our optimiser, in which a learned potential only chooses the next point. Each energy is then a single point with a search for lower electronic states, magnetic ones included. The values in HSE06-D3(BJ), rev-vdW-DF2, RPBE and ωB97M-V are such single points on r²SCAN+rVV10's structures, and not those methods' own minima or saddles. RPBE has no dispersion term, so can put a state that dispersion binds, as it does a large adsorbed molecule, far too high.", "search": "Paths were searched with the potential PET-MAD (PET-MAD-S 1.6, learned from r²SCAN without spin), with D3(BJ) added. From 9 choices of reacting atoms it relaxed 221 poses with the bonds half made, tried to climb from 36 of them to saddles, and drove the bonds from 20 other starts, and found 30 paths, repeats included. The choices were of these sorts: at the grafted Hf, with the molecule's hydrogen going straight to the NEtMe; at the grafted Hf, with the molecule's proton passed on by an OH bonded to one Si; at the grafted Hf, with the molecule's proton passed on by an OH bonded to one Hf and one Si. A second learned potential made 183 further searches for saddles and relaxed 200 poses of the adsorbed gas. 7 of the lowest paths were then tried in DFT. The record gives one that runs downhill from the gas if there is one, and otherwise the lowest, preferring those without side reactions. Each saddle has a negative curvature in DFT, and was followed down on both sides. A lower path, or another reaction altogether, may exist. Any barrier between the gas and the path's start wasn't searched for in DFT.", "zero_point_terms": "They are harmonic, from the vibrations of 19 atoms at and around the reacting bonds, with all the others held. Each is for r²SCAN+rVV10's own states, and needn't suit a method whose value is between others. None is given for a value whose free molecule isn't wholly among those atoms.", "warnings": "The optimiser's points go through the program's interface for dynamics, which can warn of a trajectory's energy whenever the search jumps to an unrelated structure. A real change of electronic state at a given structure shows against its single point, and is then listed as a doubt."}, "known_errors": ["This sort of step missed our check against measurements. Against 4 measured apparent activation energies, of silanes with silica's OH and of water with Al–CH₃, with zero-point terms added, r²SCAN+rVV10 was off by 0.27 eV on average (31% of their mean size), and too low in 2. On the same structures the error was 0.26 eV (30%) in HSE06-D3(BJ), 0.28 eV (33%) in rev-vdW-DF2, 0.48 eV (56%) in RPBE. Of 5 differences over 0.3 eV between those cases, r²SCAN+rVV10 had the right sign in 3, and was off by 0.45 eV (55%) on average. One reference was measured in supercritical CO₂, and one is our slope through two measured rates. No barrier of a metal precursor, or on a nitride, was checked. As a rough test of energies, one molecule's ligand exchanges in r²SCAN+rVV10 released this share of a whole cycle's measured heat, which includes the film's condensation: 72% for Al₂O₃.", "In 97 random steps of this kind, searched with one potential, a second search with twice the tries found a path more than 0.1 eV lower, or one with no barrier, in 16, where barriers averaged 0.9 eV. Three slower ones hadn't ended, and neither search can find a mechanism that wasn't among its routes.", "On our structures, mostly of non-metals, VASP's single points repeated 133 of r²SCAN+rVV10's barriers to 0.008 eV on average (1% of their mean size), and 159 reaction energies to 0.012 eV (1%). A finer k-mesh moved such values by under 0.01 eV on average (under 1%), and by 0.17 eV at most.", "Energies are electronic ones, extrapolated to no smearing, with no zero-point, thermal or entropy terms and no spin–orbit coupling. They hold for this slab and coverage, and the slab's size wasn't varied for this case."], "doubts": ["Some of these results are doubtful; see the notes after them."], "reacting_bonds": {"site_and_mechanism": "at the grafted Hf, with the molecule's hydrogen going straight to the NEtMe", "bonds_to_form": ["H150–N127", "Hf112–Se149"], "bonds_to_break": ["Se149–H150"], "bonds_free_to_break_or_stay": ["Hf112–N127"]}, "outcome": "One saddle was found on the path.", "values": [{"quantity": "barrier"}, {"quantity": "saddle's energy from the gas"}, {"quantity": "reverse barrier, with further reactions"}, {"quantity": "largest rise"}, {"quantity": "adsorption energy", "definition": "The energy of the adsorbed complex less that of the reactants apart. It's negative where the gas binds, before it reacts. Only places near the reacting sites were searched.", "eV": {"r²SCAN+rVV10": -0.46, "HSE06-D3(BJ)": -0.52, "rev-vdW-DF2": -0.42, "RPBE": 0.16, "ωB97M-V": -0.45}, "agreement": "The slab's 4 methods with dispersion agree on the sign, and span 0.10 eV, or 22% of r²SCAN+rVV10's value. RPBE, without dispersion, has the opposite sign to r²SCAN+rVV10.", "zero_point_term_to_add_eV": {"r²SCAN+rVV10": 0.06}}, {"quantity": "reaction energy, with further reactions", "definition": "The energy of the products apart less that of the reactants apart. It's negative where the step releases energy. The surface after was relaxed from this path's end, and may not be in its lowest form. It isn't that of the equation as written, since other bonds have changed too (in the surface after the step, H109–N115 formed).", "eV": {"r²SCAN+rVV10": -1.18, "HSE06-D3(BJ)": -1.3, "rev-vdW-DF2": -1.08, "RPBE": -1.63, "ωB97M-V": -1.26}, "agreement": "The slab's 4 methods with dispersion agree on the sign, and span 0.22 eV, or 19% of r²SCAN+rVV10's value. RPBE, without dispersion, has the same sign as r²SCAN+rVV10."}, {"quantity": "reaction energy to the lowest product found", "definition": "The same equation's energy, to the lowest product of a separate search over sites and conformers, which a learned potential proposed and DFT relaxed. No path to that product was calculated. This case's series take this value. Its route or site, before it relaxed: at the grafted Hf, with the molecule's hydrogen going straight to the NEtMe. In it Hf112 is bonded to O98, N127, N139, O104 and Se149; Se149 is bonded to H151 and Hf112.", "eV": {"HSE06-D3(BJ)": -0.69, "rev-vdW-DF2": -0.53, "RPBE": -1.04, "ωB97M-V": -0.53}}, {"quantity": "reaction energy before anything leaves, with further reactions", "definition": "The energy of the path's end less that of the reactants apart. It isn't that of the equation as written, since other bonds have changed too (in the path's end, H109–N115 formed).", "eV": {"r²SCAN+rVV10": -0.64, "HSE06-D3(BJ)": -0.63, "rev-vdW-DF2": -0.49, "RPBE": 0.4}, "zero_point_term_to_add_eV": {"r²SCAN+rVV10": 0.3}}, {"quantity": "desorption energy of what leaves, with further reactions", "definition": "The energy of the products apart less that of the path's end. It includes the surface's relaxation afterwards, and no barrier to it was searched for. It isn't that of the equation as written, since other bonds have changed too (in the surface after the step, H109–N115 formed; in the path's end, H109–N115 formed).", "eV": {"r²SCAN+rVV10": -0.54, "HSE06-D3(BJ)": -0.67, "rev-vdW-DF2": -0.59, "RPBE": -2.03, "ωB97M-V": -0.51}, "agreement": "The slab's 4 methods with dispersion agree on the sign, and span 0.16 eV, or 30% of r²SCAN+rVV10's value. RPBE, without dispersion, has the same sign as r²SCAN+rVV10."}], "notes": ["Where two minima follow each other on the path, the saddle between them wasn't located. They can differ in conformation or in bonding."], "states": {"about": "All of these are r²SCAN+rVV10's, unless a key names another method. An atom's number is its place in the cell, and a bonded neighbour is any atom within about 1.3 times the sum of the covalent radii, which at a saddle can be a mere contact. Energies count from the surface before the step, with any arriving gas far away. An imaginary wavenumber is from DFT's curvature along a direction that the optimiser's model gave, so its size is a lower limit. Stiff vibrations are the harmonic ones above 1300 cm⁻¹, of the atoms around the reacting bonds alone. A slab's gap and edges are those of the whole thin slab at its k-points, surface states and underside included, so they aren't the material's own. Where a molecule has no bound empty level, its LUMO is a state of its box. The dipole is the whole cell's, and is positive where its positive end is on top.", "in_order": [{"state": "the surface before the step", "is": "a minimum", "lengths_Å": {"Hf112–N127": 2.03}, "bonded_neighbours_Å": {"Hf112": "O98 1.99, O104 2.53, N127 2.03, N139 2.04, N115 2.11", "N127": "C128 1.45, C126 1.46, Hf112 2.03"}, "bader_charges_e": {"Hf112": 2.52, "N127": -1.25}, "gap_eV": {"r²SCAN+rVV10": 3.57, "HSE06-D3(BJ)": 4.36}, "band_edges_from_the_vacuum_eV": {"r²SCAN+rVV10": {"highest_filled": -4.76, "lowest_empty": -1.2}, "HSE06-D3(BJ)": {"highest_filled": -5.38, "lowest_empty": -1.02}}, "dipole_e_Å": 0.29}, {"state": "the arriving gas", "is": "a molecule of H₂Se", "lengths_Å": {"Se149–H150": 1.46}, "stiff_vibrations_per_cm": [2429, 2441], "bonded_neighbours_Å": {"Se149": "H150 1.46, H151 1.46", "H150": "Se149 1.46"}, "bader_charges_e": {"Se149": 0.15, "H150": -0.08}, "homo_lumo_gap_eV": {"r²SCAN+rVV10": 5.64, "HSE06-D3(BJ)": 5.89}}, {"state": "the adsorbed complex", "is": "a minimum off the path, the lowest that was found with the gas whole, which may lie at another site", "energy_eV": -0.46, "lengths_Å": {"Se149–H150": 1.47, "Se149–H108": 2.38, "H151–O106": 2.41}, "bonded_neighbours_Å": {"O106": "H110 0.96, Si83 1.63", "H108": "O104 0.98", "Se149": "H150 1.47, H151 1.47", "H150": "Se149 1.47", "H151": "Se149 1.47"}, "bader_charges_e": {"O106": -1.45, "H108": 0.61, "Se149": 0.13, "H150": -0.04, "H151": -0.03, "sum over the atoms from the gas": 0.07}, "gap_eV": {"r²SCAN+rVV10": 3.44, "HSE06-D3(BJ)": 4.21}, "dipole_e_Å": 0.27}, {"state": "the path's start", "is": "a minimum", "energy_eV": -0.12, "lengths_Å": {"H150–N127": 2.96, "Hf112–Se149": 4.81, "Se149–H150": 1.47, "Hf112–N127": 2.02}}, {"state": "the saddle", "is": "a saddle", "energy_eV": 0.1, "lengths_Å": {"H150–N127": 1.37, "Hf112–Se149": 4.27, "Se149–H150": 1.73, "Hf112–N127": 2.13}, "angles_deg": {"Se149–H150–N127": 172, "Hf112–N127–H150": 105, "H150–Se149–Hf112": 25, "N127–Hf112–Se149": 43}, "imaginary_wavenumber_per_cm": 592, "bonded_neighbours_Å": {"Hf112": "O98 1.97, O104 2.55, N139 2.00, N115 2.12, N127 2.13, C140 2.85", "N127": "C128 1.47, C126 1.48, Hf112 2.13", "Se149": "H151 1.46, H150 1.73", "H150": "Se149 1.73"}, "bader_charges_e": {"Hf112": 2.53, "N127": -1.2, "Se149": -0.34, "H150": 0.27}, "gap_eV": {"r²SCAN+rVV10": 2.99, "HSE06-D3(BJ)": 3.64}, "dipole_e_Å": -0.65}, {"state": "intermediate 1", "is": "a minimum", "energy_eV": 0.06, "lengths_Å": {"H150–N127": 1.14, "Hf112–Se149": 4.29, "Se149–H150": 1.99, "Hf112–N127": 2.2}}, {"state": "the path's end", "is": "a minimum", "energy_eV": -0.64, "lengths_Å": {"H150–N127": 1.02, "Hf112–Se149": 2.77, "Se149–H150": 2.58, "Hf112–N127": 2.33}, "bonded_neighbours_Å": {"Hf112": "O98 2.00, O104 2.34, N139 2.03, N127 2.33, N115 2.38, Se149 2.77", "N127": "H150 1.02, C128 1.48, C126 1.50, Hf112 2.33", "Se149": "H151 1.46, Hf112 2.77", "H150": "N127 1.02"}, "bader_charges_e": {"Hf112": 2.53, "N127": -1.14, "Se149": -0.52, "H150": 0.39}, "gap_eV": {"r²SCAN+rVV10": 3.45, "HSE06-D3(BJ)": 4.34}, "dipole_e_Å": 0.34, "other_bonds_since_the_reactants": "H109–N115 formed, and O105–H109 parted"}, {"state": "the surface after the step", "is": "a minimum", "lengths_Å": {"Hf112–Se149": 2.6}, "stiff_vibrations_per_cm": [1409, 2402, 3416, 3811], "bonded_neighbours_Å": {"Hf112": "O98 1.96, O105 2.05, N139 2.07, N115 2.39, Se149 2.60", "Se149": "H151 1.47, Hf112 2.60"}, "bader_charges_e": {"Hf112": 2.52, "Se149": -0.48}, "gap_eV": {"r²SCAN+rVV10": 3.64, "HSE06-D3(BJ)": 4.57}, "band_edges_from_the_vacuum_eV": {"r²SCAN+rVV10": {"highest_filled": -5.0, "lowest_empty": -1.36}, "HSE06-D3(BJ)": {"highest_filled": -5.6, "lowest_empty": -1.03}}, "dipole_e_Å": 0.54, "other_bonds_since_the_reactants": "O105–Hf112 and H109–N115 formed, and O104–Hf112 and O105–H109 parted"}, {"state": "the leaving gas", "is": "a molecule of C₃H₉N", "lengths_Å": {"H150–N127": 1.01}, "bonded_neighbours_Å": {"N127": "H150 1.01, C128 1.45, C126 1.45", "H150": "N127 1.01"}, "bader_charges_e": {"N127": -1.03, "H150": 0.33}, "homo_lumo_gap_eV": {"r²SCAN+rVV10": 5.15, "HSE06-D3(BJ)": 5.6}}]}, "structures": {"about": "Positions in Å of the reacting groups and the atoms that hold them, with the vacuum along +z. The slab is periodic in its plane, so two bonded atoms may be printed a cell apart. The minima and saddles are r²SCAN+rVV10's.", "the path's start": "O98 1.55 11.28 13.82; O104 4.60 11.70 14.20; Hf112 2.42 11.68 15.57; N115 2.73 13.76 15.92; C125 -1.50 11.29 15.69; C126 -0.38 12.17 16.26; N127 0.79 11.42 16.73; C128 0.50 10.57 17.86; H129 -1.96 10.68 16.47; H130 -1.10 10.63 14.93; H131 -2.28 11.91 15.24; H132 -0.06 12.86 15.47; H133 -0.77 12.80 17.07; H134 1.41 10.07 18.19; H135 -0.24 9.80 17.62; H136 0.10 11.15 18.70; N139 3.63 10.36 16.53; C140 4.82 10.86 17.21; Se149 2.98 12.42 20.29; H150 2.66 11.85 18.97; H151 2.99 11.08 20.89", "the saddle": "O98 1.54 11.23 13.88; O104 4.57 11.71 14.20; Hf112 2.42 11.71 15.58; N115 2.80 13.78 15.84; C125 -1.48 11.89 15.69; C126 -0.41 12.40 16.64; N127 0.72 11.47 16.84; C128 0.25 10.13 17.20; H129 -1.98 11.00 16.09; H130 -1.05 11.64 14.72; H131 -2.24 12.65 15.54; H132 -0.01 13.35 16.26; H133 -0.84 12.62 17.63; H134 1.08 9.56 17.62; H135 -0.16 9.59 16.34; H136 -0.53 10.20 17.97; N139 3.53 10.32 16.49; C140 4.48 10.95 17.39; Se149 1.59 11.99 19.76; H150 1.18 11.77 18.10; H151 1.01 10.70 20.14", "the path's end": "O98 1.64 11.24 14.03; O104 4.60 11.75 14.18; Hf112 2.76 11.68 15.63; N115 2.90 14.06 15.54; C125 -1.35 11.25 15.51; C126 -0.45 12.30 16.14; N127 0.76 11.72 16.81; C128 0.44 10.59 17.72; H129 -1.85 10.64 16.26; H130 -0.80 10.60 14.84; H131 -2.12 11.76 14.94; H132 -0.09 12.99 15.38; H133 -1.01 12.87 16.88; H134 1.33 10.36 18.30; H135 0.14 9.72 17.15; H136 -0.38 10.87 18.39; N139 3.72 9.96 16.12; C140 5.09 9.94 16.60; Se149 3.60 12.45 18.16; H150 1.12 12.43 17.45; H151 3.91 11.11 18.68"}, "notes_on_the_results": {"doubts": ["What leaves is still bonded at the path's end (Hf112–N127), yet its leaving costs little or nothing. The surface's rearrangement afterwards probably hides that cost, so the desorption energy and the largest rise may be far too low.", "By the path's end, H109–N115 formed, and O105–H109 parted too. The equation doesn't show that, and the energies include it.", "Another proposed path, which might be lower, came to nothing in DFT. What stays took another site."]}, "run_times": ["search for the lowest product with the learned potential PET-MAD and D3(BJ), 2 runs (151 to 161 atoms): 498 to 1,077 s each on 16 vCPUs (AMD EPYC).", "first guesses at the step's saddles with the learned potential PET-MAD and D3(BJ), 2 runs (151 to 161 atoms): 771 to 890 s each on 16 vCPUs (AMD EPYC, Intel Xeon).", "relaxations with a learned potential, and not DFT, 3 runs (138 to 151 atoms): 38 to 71 s each on one shared H100.", "checks of the proposed structures with the learned potential PET-MAD and D3(BJ), 3 runs (151 to 161 atoms): 67 to 451 s each on 8 vCPUs (AMD EPYC, Intel Xeon).", "r²SCAN+rVV10 relaxation in our DFT code, with the learned potential PET-MAD choosing the steps, 16 runs (112 to 151 atoms): 32 to 241 s each on 16 vCPUs (AMD EPYC, Intel Xeon).", "r²SCAN+rVV10 single point in our DFT code, with a search for lower electronic states, 20 runs (112 to 151 atoms): 43 to 335 s each on 16 vCPUs (AMD EPYC, AMD EPYC 9755, Intel Xeon).", "r²SCAN+rVV10 relaxation of a molecule in our DFT code, with the learned potential PET-MAD choosing the steps (49 atoms): 60 s on 16 vCPUs (AMD EPYC).", "r²SCAN+rVV10 single point of a molecule in our DFT code, with a search for lower electronic states (49 atoms): 68 s on 16 vCPUs (AMD EPYC).", "search for the step's paths with the learned potential PET-MAD and D3(BJ) (151 atoms): 8,597 s on 16 vCPUs (Intel Xeon).", "searches for saddles and their ends with a learned potential, and not DFT, 3 runs (151 atoms): 42 to 206 s each on one shared H100.", "turning groups about their bonds, with no energies: 3 s on 4 vCPUs (AMD EPYC).", "r²SCAN+rVV10 relaxation of a molecule in our DFT code, with the learned potential PET-MAD choosing the steps, 3 runs (3 to 13 atoms): 14 to 37 s each on 8 vCPUs (AMD EPYC, Intel Xeon).", "r²SCAN+rVV10 single point of a molecule in our DFT code, with a search for lower electronic states, 3 runs (3 to 13 atoms): 15 to 42 s each on 8 vCPUs (AMD EPYC, Intel Xeon).", "r²SCAN+rVV10 search for saddles and their ends in our DFT code, with the learned potential PET-MAD choosing the steps (151 atoms): 7,254 s on 16 vCPUs (AMD EPYC).", "rev-vdW-DF2 single point in our DFT code, with a search for lower electronic states, 2 runs (138 to 148 atoms): 75 to 90 s each on 16 vCPUs (AMD EPYC, Intel Xeon).", "RPBE single point in our DFT code, with a search for lower electronic states, 2 runs (138 to 148 atoms): 56 to 64 s each on 16 vCPUs (Intel Xeon).", "HSE06-D3(BJ) single point in our DFT code, with a search for lower electronic states (138 atoms): 507 s on 16 vCPUs (Intel Xeon).", "ωB97M-V single point in our DFT code, with a search for lower electronic states (138 atoms): 1,030 s on 16 vCPUs (Intel Xeon).", "rev-vdW-DF2 single point of a molecule in our DFT code, with a search for lower electronic states, 2 runs (3 to 13 atoms): 15 s each on 8 vCPUs (AMD EPYC).", "RPBE single point of a molecule in our DFT code, with a search for lower electronic states, 2 runs (3 to 13 atoms): 9 s each on 8 vCPUs (AMD EPYC).", "HSE06-D3(BJ) single point of a molecule in our DFT code, with a search for lower electronic states, 2 runs (3 to 13 atoms): 19 to 20 s each on 8 vCPUs (AMD EPYC).", "ωB97M-V single point of a molecule in our DFT code, with a search for lower electronic states, 2 runs (3 to 13 atoms): 52 to 71 s each on 8 vCPUs (AMD EPYC).", "HSE06-D3(BJ) single point in our DFT code, with a search for lower electronic states (148 atoms): 20 s on one H200.", "ωB97M-V single point in our DFT code, with a search for lower electronic states (148 atoms): 35 s on one H200.", "rev-vdW-DF2 single points on 4 structures in our DFT code, with a search for lower electronic states (151 atoms): 255 s on 16 vCPUs (AMD EPYC).", "RPBE single points on 4 structures in our DFT code, with a search for lower electronic states (151 atoms): 343 s on 16 vCPUs (AMD EPYC).", "HSE06-D3(BJ) single points on 4 structures in our DFT code, with a search for lower electronic states (151 atoms): 1,248 s on 16 vCPUs (Intel Xeon).", "ωB97M-V single points on 4 structures in our DFT code, with a search for lower electronic states (151 atoms): 7,054 s on 16 vCPUs (Intel Xeon).", "r²SCAN+rVV10 force constants by finite differences in our DFT code, 5 runs (138 to 151 atoms): 556 to 1,558 s each on 16 vCPUs (AMD EPYC, Intel Xeon).", "r²SCAN+rVV10 force constants by finite differences in our DFT code, 2 runs (3 to 13 atoms): 42 to 155 s each on 8 vCPUs (AMD EPYC)."]}